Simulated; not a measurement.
{"formula": "AgBi2SbTe4", "space_group": "P2/m", "property": "plasma frequency and Fermi velocity", "method": {"name": "r²SCAN+rVV10", "program": "The DFT code and BoltzTraP2 26.3.1", "known_error": "In our tests on 28 metals, its plasma frequencies missed the measured ones by 13% in the median and were mostly too high, most of all in the magnets Fe and FeSn, at 1.7 and 2.6 times the measured."}, "notes": ["BoltzTraP2 interpolated the bands from 13129 irreducible k-points. The sums over the Fermi surface are at 300 K, without spin–orbit coupling. The plasma frequency is Drude's, unscreened. All electrons are taken to have one mean free path λ, which isn't calculated. Correlations that make electrons heavier are left out."], "caution": "The crystal's structure or ground state is in some doubt; see the notes after the results.", "structure": {"cell": {"a": 7.647, "b": 4.333, "c": 7.742, "beta": 108.35}, "sites": [["Ag", "1a", 0, 0, 0], ["Bi", "1f", 0, 0.5, 0.5], ["Bi", "1g", 0.5, 0, 0.5], ["Sb", "1e", 0.5, 0.5, 0], ["Te", "2m", 0.2486, 0, 0.7613], ["Te", "2n", 0.2414, 0.5, 0.2361]], "relaxed_in": "r²SCAN+rVV10", "starting_structure": "a calculated one from the Alexandria database"}, "values": {"plasma_frequency_eV": 6.19, "rms_fermi_velocity_1e5_m_per_s": 10.0, "resistivity_times_mean_free_path_1e-16_ohm_m2": 14.0, "lowest_plasma_frequency_eV": 6.01, "highest_plasma_frequency_eV": 6.5, "resistivity_times_mean_free_path_along_best_axis_1e-16_ohm_m2": 13.0, "resistivity_times_mean_free_path_along_worst_axis_1e-16_ohm_m2": 15.0}, "ground_state": {"method": "r²SCAN+rVV10", "program": "dft", "energy_above_hull_meV_per_atom": 103, "magnetic_order": "none"}, "notes_on_the_results": {"notes": ["The plasma frequency is 6.50 eV at 13° from [101], 6.03 at 14° from [10−1] and 6.01 along b, with a root mean square of 6.19. On their own k-mesh, these sums have 0.45 states per eV and atom at the Fermi level.", "The resistivity times λ is 13.0 × 10⁻¹⁶ Ω m² at 6° from the normal to the ab plane, 14.1 at 6° from a and 15.0 along b, with a harmonic mean of 14.0.", "The remaining notes are on the crystal's structure and ground state.", "Spin–orbit coupling takes the ground state's density of states at the Fermi level from 0.50 to 0.30 per eV per atom. So large a change may come from a sharp peak, and is then unreliable."]}, "run_times": {"this_property": ["r²SCAN+rVV10 single point with band energies, 19 runs (8 atoms, 200 k-points): from 12 s (bands at 91 k-points) to 76 s (bands at 1,743 k-points) on 16 vCPUs (AMD EPYC), summing to 11 min.", "BoltzTraP2, band interpolation and Boltzmann transport, 4 runs (8 atoms, 4 bands): from 9 s (91 irreducible k-points) to 19 s (1,743 irreducible k-points) on 4 vCPUs (AMD EPYC), summing to 48 s.", "BoltzTraP2, band interpolation and Boltzmann transport, 2 runs (8 atoms, 4 bands): 61 s (4,816 irreducible k-points) and 9.3 min (13,129 irreducible k-points) on 32 vCPUs (Intel Xeon).", "Together these used 8.4 vCPU-hours."]}}